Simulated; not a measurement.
{"formula": "BaVS3", "space_group": "Pnma", "property": "electric field gradients and quadrupole couplings", "method": {"name": "r²SCAN", "program": "dft", "known_error": "In our tests on 74 crystals, none a known magnet or with a U, 83 quadrupole couplings lay typically 10% from the measured ones, but small ones can be far off, and in four salts with nearly degenerate d orbitals Fe's Mössbauer splittings were mostly 1.6 to 3 times too large."}, "notes": ["The gradients are for atoms at rest. Vzz is the tensor's principal value of largest size. A coupling is the size of eQVzz/h, for the isotope's tabulated quadrupole moment Q (Stone, IAEA, INDC(NDS)-0833, 2021). A site's number counts its element's sites in the structure's order.", "The gradients are those of the magnetic state, whose order, uneven filling of the orbitals or slight distortion can give a site a gradient or an asymmetry that the structure's symmetry forbids. Where it makes a site's atoms differ, the largest is given. An NQR line leaves out the hyperfine field of that order, which would split it.", "The remaining notes are on the crystal's structure and ground state.", "r²SCAN can choose the wrong magnetic order, or give one to a crystal that really has none."], "caution": "Some of these results are doubtful; see the notes after them.", "values": {"sites": {"Ba": {"Vzz_1e21_V_per_m2": -4.88, "asymmetry": 0.42, "isotope": "137Ba", "quadrupole_coupling_size_MHz": 27.8, "highest_NQR_line_MHz": 14.3}, "V": {"Vzz_1e21_V_per_m2": 8.92, "asymmetry": 0.01, "Vzz_axis": "towards a neighbouring S", "isotope": "51V", "quadrupole_coupling_size_MHz": 11.2, "highest_NQR_line_MHz": 2.4}, "S1": {"Vzz_1e21_V_per_m2": 1.04, "asymmetry": 0.92, "isotope": "33S", "quadrupole_coupling_size_MHz": 1.75, "highest_NQR_line_MHz": 0.991}, "S2": {"Vzz_1e21_V_per_m2": -3.56, "asymmetry": 0.21, "isotope": "33S", "quadrupole_coupling_size_MHz": 5.97, "highest_NQR_line_MHz": 3.01}}}, "structure": {"cell": {"a": 5.89, "b": 6.78, "c": 11.882}, "sites": [["Ba", "4c", 0.2952, 0.25, 0.085], ["V", "4c", -0.0089, 0.25, 0.7953], ["S", "4c", 0.3145, 0.25, 0.5475], ["S", "8d", 0.2088, 0.5202, 0.3111]], "relaxed_in": "r²SCAN", "starting_structure": "a calculated one from the Open Quantum Materials Database"}, "ground_state": {"method": "r²SCAN", "program": "dft", "energy_above_hull_meV_per_atom": 9, "magnetic_order": "ferromagnetic", "kind_of_order_is_decided_in_this_method": false}, "notes_on_the_results": {"notes": ["Among the atoms of V, Vzz lies along 2 different directions.", "By Löwdin's projections, V's d orbitals hold 3.69 electrons, and dxy + dx²−y² − (dxz + dyz)/2 − dz² is +0.42, with z along the axis of Vzz. These counts move charge from anions to cations, so they compare only between sites with like neighbours, and to about 0.03 electron. A positive imbalance makes Vzz more positive, but uneven p orbitals, which aren't counted, often outweigh it.", "Where the asymmetry is near 1, Vzz's sign and axis say little.", "The remaining notes are on the crystal's structure and ground state.", "The crystal's relaxation moved far from the starting structure.", "The magnetic order is undecided, since the lowest states are too close to rank with confidence.", "The gap depends on the order: in r²SCAN and on the same k-points, another state, with opposed spins and no net moment, has a gap that is 0.11 eV wider.", "Without a U, the gap in r²SCAN of a compound with moments on an open d shell can be several times too narrow."]}, "run_times": {"this_property": ["r²SCAN single point with electric field gradients (20 atoms, 80 k-points, spin-polarised): 15 s on 16 vCPUs (AMD EPYC).", "r²SCAN single point (20 atoms, 80 k-points, spin-polarised): 54 s on 16 vCPUs (Intel Xeon).", "Together these used 18 vCPU-minutes."]}}